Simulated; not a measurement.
{"material": "rock-salt CaO with 8 Ba for Ca in 16 formula units, with its cations in a quasi-random order, stress-free", "wanted": "its permittivity, soft modes and gap, as a capacitor's dielectric", "series": ["rock-salt MO with 8 Ba for M in 16 formula units, with its cations in a quasi-random order, stress-free: M changes", "rock-salt CaO with 8 M for Ca in 16 formula units, with its cations in a quasi-random order, stress-free: M changes", "rock-salt CaO with n times 1 Ba for Ca, with its cations in a quasi-random order, stress-free: the share changes"], "method": "Plane-wave PAW DFT in VASP 6.6.1 (a patched build, r10), at 0 K and without spin, in a neutral periodic cell, Ca₈Ba₈O₁₆. It has a cutoff of 600 eV, mostly the GW potentials, a correction for Pulay stress, and 16 k-points, moved a quarter of a step off Γ. Its cations' order is the one in that cell whose pair correlations are nearest to a random alloy's. The learned potential PET-MAD searched for distortions from 34 shaken starts, and PBEsol relaxed its lowest 3 minima and went on from the lowest. As the cell repeats, its added Ba atoms form an endless network of sites under 4 Å apart. Each functional relaxed the atoms and the lattice itself, and went on downhill wherever a vibration at Γ was unstable, alone or with a strain, whose stiffness was taken from the learned potential. So only distortions with this cell's period were tried. Force constants are by central differences: along all 93 directions in PBEsol, and along the soft and polar ones (23 in r²SCAN+rVV10 and 30 in the LDA) in the others, with PBEsol's between the rest. Optical permittivities and Born charges are by perturbation theory, which VASP doesn't have for meta-GGAs. So each permittivity that is labelled r²SCAN+rVV10 has that functional's structure and forces, but PBEsol's optical part and Born charges on that structure. For fields of 1 MV/cm, the atoms are relaxed at fixed strain under the field's forces on their zero-field Born charges, with the symmetry that the field leaves. Gaps are on a finer mesh through Γ. A hybrid's is for the r²SCAN+rVV10 structure, as PBEsol's gap there plus the hybrid's change from it on a coarse mesh. The dielectric-dependent hybrid is PBE0 with its share of exact exchange set to 1 over PBEsol's mean optical permittivity there.", "definitions": "Permittivities are relative and at fixed strain, for one domain with classical ions at 0 K, and have no part from moving walls, hopping defects or carriers. a, b and c are the conventional axes of the ideal rock-salt structure, as this cell deforms them. Where it shears them, values along a, b and c are along the three perpendicular directions that lie nearest to them. A mean is a third of the trace. A numerical range is for every force constant being 0.1 eV/Å² stiffer or softer, and a permittivity is given as over a value where a direction that carries a dipole is too flat to resolve. The permittivity between two fields is the change in electric displacement over the change in field, each applied to the relaxed cell. An axis's soft mode is the lowest transverse vibration that gives at least a tenth of the ions' permittivity along it, or else the one that gives most. Where several give about a tenth, a slight change in the forces can change which that is. A negative frequency is an imaginary one. A polar distortion is one that allows a polarisation which the ions on their ideal sites wouldn't, and may be only a dopant's off-centring. Shifts are from the nearest ideal sites, less the anions' mean shift. Their polarisation has no part from the electrons, and includes that of the atoms that move around a dopant or vacancy, which isn't ferroelectricity. Space groups hold within 0.012 Å, and coordinations are Hoppe's effective ones. A cell's framework is the bonds of the cations on Ca's sites, up to 1.3 times each one's mean length. The cell counts as its phase while it keeps most of the ideal framework's bonds, gains few others, and keeps roughly its shape, so it may be tilted, distorted, or rebuilt around a dopant.", "known_errors": ["Against measurements, where the first method is judged by marks that were set beforehand. In these checks alone, a cell with any polar distortion counts as having a 1/ε of 0, since none of the measured crystals is ferroelectric.", "1/ε of rock-salt oxides at room temperature, in r²SCAN+rVV10, PBEsol and the LDA: 4 values are off by a mean 20%, 32% and 29%, or with signs −18%, −32% and −27% (mark 20%). That passes.", "1/ε between undoped oxides or their axes, in r²SCAN+rVV10, PBEsol and the LDA: 20 changes are off by 23%, 24% and 26% of their mean size (mark 50%); the sign is right in 20, 20 and 20 of 20 (mark 80%). That passes. Scored again afterwards, with each polar cell's own permittivity: 20 changes are off by 24%, 26% and 26% of their mean size; the sign is right in 20, 19 and 20 of 20.", "1/ε with doping or alloying, in rutile, perovskites and MgO, where Al in rutile has only a sign, in r²SCAN+rVV10, PBEsol and the LDA: 7 changes are off by 132%, 122% and 136% of their mean size (mark 50%); the sign is right in 8, 5 and 7 of 10 (mark 80%). That misses. Scored again afterwards, with each polar cell's own permittivity: 7 changes are off by 62%, 72% and 63% of their mean size; the sign is right in 8, 6 and 7 of 10.", "The permittivity in a field has no check against measurements for such oxides.", "Undoped oxides' soft modes at room temperature, in r²SCAN+rVV10, PBEsol and the LDA: 11 values are off by a mean 17%, 27% and 15%, or with signs −14%, −27% and −9% (mark 15%). That misses.", "Undoped oxides' lattice constants at room temperature, in r²SCAN+rVV10, PBEsol and the LDA: 12 values are off by a mean 0.2%, 0.3% and 1.2%, or with signs −0.2%, −0.3% and −1.2% (mark 0.5%). That passes.", "Undoped oxides' optical permittivity, which for the first method is PBEsol's on its structure, in r²SCAN+rVV10, PBEsol and the LDA: 7 values are off by a mean 15%, 16% and 15%, or with signs 15%, 16% and 15% (mark 10%). That misses.", "Undoped oxides' gaps, mostly optical ones, in HSE06, the dielectric-dependent hybrid, r²SCAN+rVV10, PBEsol and the LDA: 18 values are off by a mean 8%, 6%, 29%, 42% and 40%, or with signs −2.6%, 3.0%, −29%, −42% and −40% (mark 10%); 11 changes are off by 38%, 20%, 38%, 48% and 43% of their mean size (mark 50%); the sign is right in 10, 11, 10, 9 and 10 of 11 (mark 80%). That passes.", "A finer k-mesh moved a soft mode's force constant by up to 0.1 eV/Å² in rutile, anatase and SrTiO₃, which is about 3% of a permittivity of 100, and 30% of one of 1,000. Equivalent axes can differ by as much. Four cases were repeated whole on finer meshes, which moved their gaps by under 1%.", "In the first 63 repeats in Quantum ESPRESSO, with other potentials, PBEsol's 1/ε differed by a median 3%. Soft crystals differed more: KTaO₃'s permittivity was about 330 here and 2,500 there, and BaO's 109 and 75.", "A doped cell is one arrangement, and not an average over them. So the arrangement, and the cell's shape, can decide the sign of a change, and of a trend with the share.", "The learned potential slightly favours polar forms. Of the first 135 cells that were searched again from another seed, two ended lower, by 1 and 4 meV per formula unit. "], "doubts": ["Some of these results are doubtful; see the notes after them."], "static_permittivity_along_a_b_c": {"r²SCAN+rVV10": [32.3, 20.2, 25.7], "PBEsol": [32.9, 21.0, 27.1], "LDA": [29.4, 19.2, 24.1]}, "mean_static_permittivity": {"r²SCAN+rVV10": 26.1, "PBEsol": 27.0, "LDA": 24.2}, "optical_permittivity_along_a_b_c": {"PBEsol on the r²SCAN+rVV10 structure": [4.24, 4.21, 4.22], "PBEsol": [4.24, 4.22, 4.22], "LDA": [4.3, 4.27, 4.28]}, "along a (the most polarisable axis in PBEsol)": {"static_permittivity's_numerical_range": {"r²SCAN+rVV10": [30.2, 34.9], "PBEsol": [31.0, 35.2], "LDA": [28.0, 31.1]}, "permittivity_between_fields_of_±1_MV_per_cm": {"r²SCAN+rVV10": 46.2, "PBEsol": 61.2, "LDA": 32.0}, "polarisation_gained_in_each_field_uC_per_cm2": {"r²SCAN+rVV10": [5.54, 2.47], "PBEsol": [8.14, 2.53], "LDA": [3.19, 2.3]}, "energy_stored_in_each_field_J_per_cm3": {"r²SCAN+rVV10": [3.61, 1.2], "PBEsol": [4.79, 1.22], "LDA": [1.76, 1.12]}}, "soft_mode_along_a_b_c_per_cm": {"r²SCAN+rVV10": [156, 171, 147], "PBEsol": [151, 166, 144], "LDA": [159, 178, 189]}, "its_share_of_the_ions'_permittivity": {"r²SCAN+rVV10": [0.15, 0.1, 0.08], "PBEsol": [0.13, 0.13, 0.1], "LDA": [0.15, 0.08, 0.12]}, "the_cell's_lowest_and_highest_optical_vibration_per_cm": {"PBEsol": [49, 442]}, "gap_eV": {"r²SCAN+rVV10": 2.86, "PBEsol": 2.44, "LDA": 2.34, "HSE06": 3.91, "dielectric-dependent hybrid": 4.53}, "dielectric-dependent_hybrid's_share_of_exact_exchange": 0.237, "space_group": {"r²SCAN+rVV10": "P1, whose arrangement is itself polar", "PBEsol": "P1, whose arrangement is itself polar", "LDA": "P1, whose arrangement is itself polar"}, "a_b_c_A": {"r²SCAN+rVV10": [5.168, 5.22, 5.166], "PBEsol": [5.144, 5.209, 5.142], "LDA": [5.082, 5.152, 5.082]}, "angles_deg": {"r²SCAN+rVV10": [90.3, 90.6, 90.9], "PBEsol": [90.3, 90.6, 90.8], "LDA": [90.4, 90.7, 91.0]}, "volume_per_formula_unit_A3": {"r²SCAN+rVV10": 34.84, "PBEsol": 34.44, "LDA": 33.25}, "mean_polar_shift_of_Ca_along_a_b_c_A": {"r²SCAN+rVV10": [-0.068, -0.124, -0.07], "PBEsol": [-0.078, -0.14, -0.08], "LDA": [-0.074, -0.134, -0.076]}, "polarisation_of_the_ions'_shifts_by_formal_charges_uC_per_cm2": {"r²SCAN+rVV10": 15.0, "PBEsol": 17.0, "LDA": 17.7}, "what_explains_them_in_r²SCAN+rVV10": {"by_element": {"Ba": {"mean_bond_A": 2.668, "shortest_bond_A": 2.55, "coordination": 5.7, "largest_shift_A": 0.26, "mean_PBEsol_born_charge_along_a_b_c_e": [2.77, 2.68, 2.76]}, "Ca": {"mean_bond_A": 2.429, "shortest_bond_A": 2.293, "coordination": 5.2, "largest_shift_A": 0.36, "mean_PBEsol_born_charge_along_a_b_c_e": [2.34, 2.37, 2.34]}, "O": {"largest_shift_A": 0.41, "mean_PBEsol_born_charge_along_a_b_c_e": [-2.56, -2.52, -2.55]}}, "framework's_bonds": {"ideal": 96, "lost": 2, "new": 0}, "valence_edge": {"over_the_mean_potential_at_the_oxygen_cores_eV": 121.52, "elements'_shares": {"O": 0.87, "Ba": 0.12}}, "conduction_edge": {"over_the_mean_potential_at_the_oxygen_cores_eV": 124.38, "elements'_shares": {"Ba": 0.52, "Ca": 0.38, "O": 0.1}}}, "changes": {"from": "rock-salt CaO, stress-free", "1000 over the mean static permittivity": {"r²SCAN+rVV10": -32.1, "PBEsol": -26.5, "LDA": -25.9, "methods_agree_on_the_sign": "yes"}, "the permittivity between fields of ±1 MV/cm along the most polarisable axis": {"r²SCAN+rVV10": 32.0, "PBEsol": 45.5, "LDA": 17.1, "methods_agree_on_the_sign": "yes"}, "the gap, in eV": {"r²SCAN+rVV10": -1.3, "PBEsol": -1.1, "LDA": -1.1, "HSE06": -1.43, "dielectric-dependent hybrid": -1.64, "methods_agree_on_the_sign": "yes"}}, "r²SCAN+rVV10_structure": {"cell_A": [[5.099, 5.167, 5.125], [5.157, 5.192, -5.208], [-5.179, 5.272, -5.15]], "fractional_positions": {"Ba": "0.2362 0.0097 0.7431; 0.9926 0.0022 0.9941; 0.9840 0.7499 0.7296; 0.9972 0.4965 0.5013; 0.2459 0.5005 0.2592; 0.7387 0.4950 0.7492; 0.4894 0.4935 0.9975; 0.7318 0.7548 0.9992", "Ca": "0.9905 0.2382 0.2450; 0.2619 0.2226 0.0334; 0.4929 0.2487 0.7435; 0.2351 0.7720 0.4869; 0.4909 0.0057 0.4928; 0.7406 0.0057 0.2454; 0.7231 0.2499 0.4696; 0.4928 0.7574 0.2644", "O": "0.9847 0.0099 0.4772; 0.0359 0.2559 0.7905; 0.0210 0.4660 0.0204; 0.5045 0.0205 0.0087; 0.2625 0.9948 0.2659; 0.5247 0.4894 0.4862; 0.9939 0.7739 0.2667; 0.2746 0.5104 0.7129; 0.2873 0.2304 0.5226; 0.5076 0.2269 0.2619; 0.7315 0.0222 0.7182; 0.4831 0.7751 0.7165; 0.2896 0.7500 0.0368; 0.7739 0.4607 0.2616; 0.7593 0.2338 0.0261; 0.7222 0.7777 0.4735"}}, "notes_on_the_results": {"doubts": ["In r²SCAN+rVV10 and PBEsol a field of 1 MV/cm polarises it over 50% more than its static permittivity would, so it's probably driven into or near another form, and may not come back."]}, "run_times": ["a search with the learned potential PET-MAD, 3 runs (16 to 32 atoms): 34 to 174 s each on 16 vCPUs (AMD EPYC).", "PBEsol relaxation in VASP, 4 runs (32 atoms): 512 to 893 s each on 32 vCPUs (AMD EPYC).", "PBEsol forces on displaced atoms in VASP, 14 runs (32 atoms): 1,104 to 2,386 s each on 32 vCPUs (AMD EPYC, Intel Xeon).", "r²SCAN+rVV10 relaxation in VASP (32 atoms): 1,901 s on 32 vCPUs (AMD EPYC).", "PBEsol permittivity and Born charges by perturbation theory in VASP, 2 runs (32 atoms): 1,184 to 1,768 s each on 32 vCPUs (AMD EPYC).", "r²SCAN+rVV10 forces on displaced atoms in VASP, 13 runs (32 atoms): 843 to 1,604 s each on 32 vCPUs (AMD EPYC, Intel Xeon).", "r²SCAN+rVV10 relaxation under constant forces in VASP, 4 runs (32 atoms): 1,899 to 3,566 s each on 32 vCPUs (AMD EPYC).", "r²SCAN+rVV10 levels on a fine mesh in VASP (32 atoms): 449 s on 32 vCPUs (AMD EPYC).", "PBEsol relaxation under constant forces in VASP, 3 runs (32 atoms): 682 to 1,222 s each on 32 vCPUs (AMD EPYC, Intel Xeon).", "PBEsol levels on a fine mesh in VASP, 2 runs (32 atoms): 417 to 676 s each on 32 vCPUs (AMD EPYC).", "LDA relaxation in VASP (32 atoms): 636 s on 32 vCPUs (AMD EPYC).", "LDA forces on displaced atoms in VASP, 8 runs (32 atoms): 456 to 1,581 s each on 32 vCPUs (AMD EPYC, Intel Xeon).", "LDA permittivity and Born charges by perturbation theory in VASP (32 atoms): 1,178 s on 32 vCPUs (AMD EPYC).", "LDA relaxation under constant forces in VASP, 2 runs (32 atoms): 475 to 760 s each on 32 vCPUs (AMD EPYC).", "LDA levels on a fine mesh in VASP (32 atoms): 558 s on 32 vCPUs (Intel Xeon).", "HSE06 single point in VASP, 3 runs (16 to 32 atoms): 238 to 1,611 s each on 32 vCPUs (AMD EPYC, Intel Xeon).", "dielectric-dependent hybrid single point in VASP (32 atoms): 2,549 s on 32 vCPUs (AMD EPYC).", "PBEsol relaxation in VASP, 4 runs (16 atoms): 96 to 214 s each on 16 vCPUs (AMD EPYC).", "PBEsol forces on displaced atoms in VASP, 2 runs (16 atoms): 248 to 486 s each on 16 vCPUs (AMD EPYC).", "r²SCAN+rVV10 relaxation in VASP, 2 runs (16 atoms): 951 to 1,218 s each on 16 vCPUs (AMD EPYC).", "PBEsol permittivity and Born charges by perturbation theory in VASP, 2 runs (16 atoms): 528 to 1,070 s each on 16 vCPUs (AMD EPYC).", "r²SCAN+rVV10 forces on displaced atoms in VASP, 3 runs (16 atoms): 663 to 1,448 s each on 16 vCPUs (AMD EPYC).", "LDA relaxation in VASP, 2 runs (16 atoms): 184 to 287 s each on 16 vCPUs (AMD EPYC).", "LDA forces on displaced atoms in VASP, 2 runs (16 atoms): 131 to 439 s each on 16 vCPUs (AMD EPYC).", "PBEsol levels on a fine mesh in VASP, 2 runs (16 atoms): 185 to 188 s each on 16 vCPUs (AMD EPYC)."]}